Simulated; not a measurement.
{"formula": "Rb2CuVSe4", "space_group": "Fddd", "property": "relaxed structure and formation energy", "method": {"name": "r²SCAN+rVV10", "program": "dft"}, "notes": ["A learned potential took the relaxation's first steps, and DFT finished it. No distortion of lower symmetry was looked for, except any that an order of spins or orbitals brings, so the crystal may be unstable against one.", "The hull is built from a list of measured and predicted phases of these elements, in the same method. Most of those were relaxed by a learned potential and then loosely by DFT, which in a few left the potential's cell as it was.", "In our tests the cohesive energies of 22 transition metals missed by 0.4 eV per atom on average, and a compound carries its elements' errors in proportion.", "The formation energy is relative to bcc Rb, fcc Cu, bcc V and trigonal Se.", "Our list of phases has no other structure of this formula, so none was compared.", "r²SCAN+rVV10 puts Cu's and Ag's filled d levels too high, so such a compound's gap is typically 0.6 to 1.1 eV too narrow, and can close."], "values": {"formation_energy_eV_per_atom": -1.065, "energy_above_hull_meV_per_atom": 0, "cohesive_energy_eV_per_atom": 3.76, "band_gap_eV": 1.2, "gap_is_direct": false, "least_direct_gap_eV": 1.45, "density_g_per_cm3": 4.35, "volume_Å3_per_atom": 28.67, "magnetic_order": "none", "dimensions_of_bonding": 3, "is_polar": false, "nearest_neighbours_Å": {"V–Se": 2.3, "Cu–Se": 2.4, "Rb–Se": 3.44}, "neighbours": {"Rb": "8 Se at 3.44 to 3.66 Å", "Cu": "4 Se at 2.40 Å and 2 V at 2.81 Å [CuSe₄ tetrahedron, angles 103 to 113°]", "V": "4 Se at 2.30 Å and 2 Cu at 2.81 Å [VSe₄ tetrahedron]", "Se": "1 V at 2.30 Å, 1 Cu at 2.40 Å (V–Se–Cu 73°) and 4 Rb at 3.44 to 3.66 Å"}, "lowest_mixture_of_other_formulas": [{"formula": "Rb3VSe4", "space_group": "Pnma", "share_of_atoms": 0.5, "formation_energy_eV_per_atom": -1.274, "structure_is_from": "Alexandria"}, {"formula": "RbCu2VSe4", "space_group": "Ama2", "share_of_atoms": 0.5, "formation_energy_eV_per_atom": -0.821, "structure_is_from": "our own calculations"}], "energy_above_that_mixture_meV_per_atom": -18}, "structure": {"origin_choice": 2, "cell": {"a": 5.617, "b": 13.627, "c": 23.973}, "sites": [["Rb", "16g", 0.125, 0.125, 0.4451], ["Cu", "8a", 0.125, 0.125, 0.125], ["V", "8b", 0.125, 0.125, 0.625], ["Se", "32h", 0.1096, 0.2775, 0.9305]], "relaxed_in": "r²SCAN+rVV10", "before_relaxation": {"source": "a calculated one, made by putting other elements into a structure from the Materials Project or the Crystallography Open Database and relaxing it with the learned potential PET-OMat", "space_group": "Fddd", "origin_choice": 2, "cell": {"a": 5.663, "b": 14.122, "c": 24.707}, "sites": [["Rb", "16g", 0.125, 0.125, 0.4458], ["Cu", "8a", 0.125, 0.125, 0.125], ["V", "8b", 0.125, 0.125, 0.625], ["Se", "32h", 0.1088, 0.2797, 0.9293]]}}, "notes_on_the_results": {"notes": ["Through its 4 Se, Cu shares edges with 2 V. Through its 4 Se, V shares edges with 2 Cu. That count leaves out Rb.", "The relaxed crystal is itself among the listed phases, one from our own calculations.", "No moments survive from a start with parallel spins.", "The band gap is indirect, from a point near k = (0.49, 0, 0) to a point near k = (0, 0, 0.67). The least direct gap lies at a point near k = (0.46, 0, 0). Here k is in the reciprocal axes of the conventional cell."], "on_the_method": {"known_error": "On compounds with a large volume per atom in our tests, it missed measured formation enthalpies by 0.06 eV per atom and volumes by 1.7% on average. Its competing phases and elements may have used any of our builds. Put on one zero, their energies agreed within 0.13 meV per atom in nine of ten, but about one magnetic run in fifty ended in another state."}}, "run_times": {"relaxation_and_ground_state": ["The learned potential PET-OMat, first guess at the structure, which DFT may not use (16 atoms): 10 s on 4 vCPUs (AMD EPYC).", "r²SCAN+rVV10 single point, 2 runs (16 atoms): 47 s (80 k-points) and 48 s (20 k-points, spin-polarised) on 4 vCPUs (Intel Xeon).", "r²SCAN+rVV10 relaxation (16 atoms, 20 k-points, 6 steps): 12 s on 16 vCPUs (Intel Xeon).", "r²SCAN+rVV10 single point with band energies, 3 runs (16 atoms, 20 k-points): from 12 s (bands at 21 k-points) to 23 s (bands at 64 k-points) on 16 vCPUs (Intel Xeon), summing to 49 s.", "r²SCAN+rVV10 single point with band energies (16 atoms, 20 k-points, bands at 14 k-points): 34 s on 4 vCPUs (Intel Xeon).", "Together these used 26 vCPU-minutes."]}}